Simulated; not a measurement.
{"fragment": "CH3", "formula": "CH3", "covered_by": "CH3*, 6 in the cell, or 6.6 a nm²", "face": "CoAl(110)", "about": "Part of a network of reactions for the thermal atomic layer deposition of CoAl on itself. The slab was cut from the crystal at rev-vdW-DF2's lattice (a = 2.839 Å), and is 6.2 Å thick, with its lowest 50% of atoms held and Al and Co outermost. It's the face that NiAl and RhAl have lowest in rev-vdW-DF2, and its surface energy is 5% above that of CoAl's own lowest, (210), at the middle of the film's range of chemical potentials. In rev-vdW-DF2's tests of this slab with Cl, CO and an adatom, a finer k-mesh than the energies' moved an energy of adsorption by up to 0.02 eV (0.8%), a wider cell (where the site was the same) by 0.006 eV (0.3%), and more held layers by 0.04 eV (1.9%), where the percentages are of those energies' mean size. The clean slab has no moment in rev-vdW-DF2, but r²SCAN+rVV10 has a magnetic state that is 41 meV an atom lower, which isn't used.", "method": "Plane-wave PAW DFT in our DFT code. rev-vdW-DF2 made the structures and vibrations, from starts that learned potentials proposed, and r²SCAN+rVV10, optB88-vdW and RPBE are single points on those structures. optB88-vdW is close kin to rev-vdW-DF2, so their agreement shows little. RPBE has no dispersion, so it binds large fragments too weakly, to the slab and to each other. A star marks what is adsorbed. Energies are electronic, with no zero-point energy unless they say so. PET-MAD ran with D3 dispersion. The slab is Al32Co32, with its lowest 32 atoms held, in a cell of 0.91 nm² by 22.5 Å, with a dipole correction. Its k-mesh is 2×2 shifted for structures and 3×3 shifted for energies, which are extrapolated from a Gaussian smearing of 0.2 eV. Each energy had a search for lower electronic states. rev-vdW-DF2's also tested for a magnet, and the other methods have spin only where it found one. In a bond or a structure the slab's atoms are marked (s) and the layer's (l), and z is from the slab's highest atom under the layer alone. Atoms count as bonded within 1.22 times the sum of their covalent radii plus 0.1 Å, and hollows of different stacking aren't told apart. Wavenumbers are with the slab held still, so by the reduced mass the stretch of a bond to one of its atoms is too low, by up to about half where that atom is much the lighter. The layer is held still too, so the stretch of a heavy atom's bond to one of its light atoms can be several times too low. The layer's copies are spectators, and whatever the equation names is added to them. Every structure has that same count, which stay whole on the slab but are arranged anew, and its energy is taken against the layer alone, as its own search arranged it, which needn't be the lowest way. What is added can squeeze the spectators into the rest of a small cell, which can cost more than on a wide face at this coverage. Only a metal atom that is added, bare or in a complex, may bond to spectators, and not if one of its ligands is their like. Any other bond to one counts as another species, and so as another step. Whether such a layer would form, or last at a process's temperature, isn't tested here.", "the_layer_alone_in_rev-vdW-DF2": {"copies_by_their_bonds": {"C to 1 Al and 1 Co": 2, "C to 1 Co": 2, "C to 1 Al and 2 Co": 2}}, "known_errors": ["Against 9 binding energies of H, O and small molecules on Ru, Rh and Ir, derived from measurements, the mean absolute error was 0.33 eV (29% of the mean size) in rev-vdW-DF2, 0.49 (43%) in r²SCAN+rVV10, 0.33 (29%) in optB88-vdW and 0.29 (25%) in RPBE. In rev-vdW-DF2, all of them were too strong. RPBE's error is mostly that of NH₃ and two alkanes, which it binds too weakly or not at all. In rev-vdW-DF2, 7 differences between them of over 0.2 eV (0.61 on average) were 25% off, and 100% had the right sign. So rev-vdW-DF2 missed our pass mark (0.2 eV and 25%, with differences under 50% off and 85% right in sign). Trends between faces are barely tested. No measured case had a halogen, a precursor or a large ligand, or was on Mo or a compound.", "That check is of clean faces. Among spectators only two values were checked, water's binding among O on Ru and CO's barrier to burning among O on Rh (with 0.44 of a layer, against the measured 0.5), and the mean absolute error was 0.18 eV (20% of the mean size) in rev-vdW-DF2, 0.33 (37%) in r²SCAN+rVV10, 0.18 (21%) in optB88-vdW and 0.27 (30%) in RPBE. These are too few for a pass.", "A lower arrangement may exist. A fragment that is no step's reactant has seldom had such a start.", "Of 161 random states and tops on covered faces, a search twice as long from another seed found one lower by over 0.1 eV for 29 (18%), by 1.12 eV at most, and only a higher one for 25. It found one for 1 of the 2 that had none.", "In 14 random cases with no spin in the narrower cells, VASP's r²SCAN+rVV10 gave the saddles' heights over their two ends within 0.008 eV of this program's on average (1.0% of their mean size), and 0.04 eV at worst."], "search": "The learned potential PET-MAD relaxed 72 starts, and then 32 changes to the lowest. Some were set aside, as a spectator broke up (13 starts); a spectator rose out of contact with the slab (6 starts). Another learned potential relaxed the lowest again. DFT relaxed 5 of the proposed structures.", "reaction": "CH3(g) → CH3*", "its_energy_eV": {"covered": {"rev-vdW-DF2": -1.49, "r²SCAN+rVV10": -1.35, "optB88-vdW": -1.41, "RPBE": -0.7, "range": "0.79 eV, 64% of their mean size (0.14 eV without RPBE)", "signs": "agree"}, "clean": {"rev-vdW-DF2": -2.3, "r²SCAN+rVV10": -2.32, "optB88-vdW": -2.18, "RPBE": -1.69}}, "rise_from_the_clean_face_eV": {"rev-vdW-DF2": 0.81, "r²SCAN+rVV10": 0.96, "optB88-vdW": 0.77, "RPBE": 0.99, "range": "0.22 eV, 25% of their mean size (0.19 eV without RPBE)", "signs": "agree"}, "in_rev-vdW-DF2": {"bonded": "C to 1 Co", "bonded_on_the_clean_face": "C to 1 Al and 2 Co", "bonds_to_the_slab_Å": {"C1–Co(s)": [2.06]}, "own_bonds_Å": {"C1–H2": 1.11, "C1–H3": 1.1, "C1–H4": 1.11}, "bader_charge_e": -0.4, "bader_charges_e": {"C1": -0.32, "H2": -0.04, "H3": -0.0, "H4": -0.04}, "work_function_eV": {"the_layer_alone": 4.19, "with_it": 4.09}, "wavenumbers_cm-1": "163 184 292 392 578 715 1192 1382 1387 2881 2926 2973", "to_the_nearest_spectators_Å": ["H2–H(l) 2.22", "H4–H(l) 2.22", "H2–H(l) 2.30"], "structure_Å": "C1 0.00 0.00 1.85; H2 -0.06 -1.03 2.25; H3 -0.80 0.57 2.34; H4 0.95 0.40 2.25; Co(s) -0.56 0.40 -0.09; H(l) -2.15 -1.79 2.29; H(l) 0.97 2.62 2.29; H(l) 1.80 -2.35 2.46"}, "run_times": ["a search for a fragment's layers with the learned potential PET-MAD (116 atoms): 4,839 s on 16 vCPUs (AMD EPYC).", "anneals by molecular dynamics, and relaxations with a learned potential, and not DFT, 2 runs (88 to 92 atoms): 26 to 87 s each on one shared H100.", "relaxations with a learned potential, and not DFT, 3 runs (88 to 92 atoms): 2 s each on one shared H100.", "rev-vdW-DF2 relaxation of a slab in our DFT code, 14 runs (88 to 92 atoms): 52 to 439 s each on 16 vCPUs (AMD EPYC, Intel Xeon).", "rev-vdW-DF2 single point on a slab in our DFT code, with a search for lower electronic states, 5 runs (88 to 92 atoms): 22 to 894 s each on 16 vCPUs (AMD EPYC).", "a search for a fragment's poses with the learned potential PET-MAD (68 atoms): 111 s on 16 vCPUs (AMD EPYC).", "a search for a fragment's poses among spectators with the learned potential PET-MAD (92 atoms): 324 s on 16 vCPUs (Intel Xeon).", "r²SCAN+rVV10 single point on a slab in our DFT code, with a search for lower electronic states, 2 runs (88 to 92 atoms): 98 to 122 s each on 16 vCPUs (AMD EPYC, Intel Xeon).", "optB88-vdW single point on a slab in our DFT code, with a search for lower electronic states, 2 runs (88 to 92 atoms): 39 to 60 s each on 16 vCPUs (AMD EPYC, Intel Xeon).", "RPBE single point on a slab in our DFT code, with a search for lower electronic states, 2 runs (88 to 92 atoms): 31 to 63 s each on 16 vCPUs (AMD EPYC, Intel Xeon).", "rev-vdW-DF2 force constants of an adsorbate by finite differences in our DFT code (92 atoms): 530 s on 16 vCPUs (Intel Xeon)."]}